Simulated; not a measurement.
{"formula": "Li2PaPuCl8", "space_group": "P-1", "property": "relaxed structure and formation energy", "method": {"name": "r²SCAN+U (U = 1 eV on Pu)", "program": "dft", "known_error": "On 18 oxides and halides of Np and Pu in our tests, each left out of the fit of its elements' energies, it missed measured formation enthalpies by 0.04 eV per atom on average, but, partly against estimated enthalpies, it put some halides 0.05 to 0.27 too low."}, "notes": ["A learned potential took the relaxation's first steps, and DFT finished it. No distortion of lower symmetry was looked for, except any that an order of spins or orbitals brings, so the crystal may be unstable against one.", "The values with spin–orbit coupling rest on a further run, with no atom moved and the spins started along c. All the others leave it out.", "The hull is built from a list of measured and predicted phases of these elements, in the same method. Most of those were relaxed by a learned potential and then loosely by DFT, which in a few left the potential's cell as it was.", "The energies of the metals with a U, and of O₂, F₂ and Cl₂, each have a shift that is fitted to measured formation enthalpies.", "The density takes Pu's mass number as 244.", "The states at the Fermi level are averaged over about 0.1 eV.", "A label such as Cl1 counts that element's sites, in the structure's order.", "The formation energy is relative to bcc Li, tetragonal Pa, Pu's fitted energy and Cl₂'s fitted energy.", "Our list of phases has no other structure of this formula, so none was compared.", "Few compounds of Pa have been made, so a missing competing phase is likelier than usual.", "A partly filled 5f shell has several states in r²SCAN, and a calculation can end in one that is up to 0.1 eV per atom above the lowest, with another gap and another ranking of the magnetic orders.", "The moments on protactinium and plutonium are the spins alone, without the orbital moment, which opposes the spin and is usually as large or larger. The real moments on protactinium and plutonium, and their order, may be quite different, or they may vanish. With five 5f electrons plutonium's real moment is about 1 μB at most, and with six it is zero, so a larger spin here doesn't mean a larger real moment.", "Protactinium and plutonium have no stable isotopes, so this crystal is radioactive.", "The formation energy isn't corrected for spin–orbit coupling.", "r²SCAN+U can choose the wrong magnetic order, or give one to a crystal that really has none."], "caution": "Some of these results are doubtful; see the notes after them.", "values": {"formation_energy_eV_per_atom": -2.171, "energy_above_hull_meV_per_atom": 48, "band_gap_eV": 0.0, "states_at_fermi_level_per_eV_per_atom": 0.26, "unenhanced_sommerfeld_coefficient_mJ_per_K2_per_mol_of_atoms": 0.62, "density_g_per_cm3": 3.69, "volume_Å3_per_atom": 28.94, "magnetic_order": "ferromagnetic", "kind_of_order_is_decided_in_this_method": false, "net_moment_μB_per_formula_unit": 7.0, "band_gap_with_spin_orbit_eV": 0.0, "states_at_fermi_level_with_spin_orbit_per_eV_per_atom": 0.34, "dimensions_of_bonding": 3, "is_polar": false, "nearest_neighbours_Å": {"Li–Cl": 2.34, "Pa–Cl": 2.65, "Pu–Cl": 2.79}, "neighbours": {"Li": "4 Cl (1 at 2.34, 2 at 2.36 and 1 at 2.46 Å) [LiCl₄ tetrahedron, angles 96 to 122°]", "Pa": "6 Cl (2 at 2.65, 2 at 2.70 and 2 at 2.78 Å) [PaCl₆ octahedron, angles 84 to 96°]", "Pu": "6 Cl (2 at 2.79, 2 at 2.83 and 2 at 2.88 Å) [PuCl₆ octahedron, angles 80 to 100°]", "Cl1": "1 Pa at 2.70 Å and 1 Pu at 2.83 Å", "Cl2": "1 Li at 2.46 Å, 1 Pa at 2.78 Å and 1 Pu at 2.88 Å", "Cl3": "1 Li at 2.34 Å and 1 Pa at 2.65 Å", "Cl4": "2 Li at 2.36 Å (84° apart) and 1 Pu at 2.79 Å"}, "shortest_distances_of_other_pairs_Å": {"Li–Li": 3.15}, "lowest_mixture_of_other_formulas": [{"formula": "LiCl", "space_group": "Fm-3m", "share_of_atoms": 0.333, "formation_energy_eV_per_atom": -2.059, "structure_is_from": "the Materials Project"}, {"formula": "Pu2Cl5", "space_group": "C2/c", "share_of_atoms": 0.292, "formation_energy_eV_per_atom": -2.451, "structure_is_from": "OQMD"}, {"formula": "PaCl4", "space_group": "I4_1/amd", "share_of_atoms": 0.208, "formation_energy_eV_per_atom": -2.223, "structure_is_from": "the Materials Project"}, {"formula": "PaCl3", "space_group": "P6_3/m", "share_of_atoms": 0.167, "formation_energy_eV_per_atom": -2.13, "structure_is_by_analogy": true}], "energy_above_that_mixture_meV_per_atom": 48}, "structure": {"cell": {"a": 6.533, "b": 6.686, "c": 8.468, "alpha": 106.87, "beta": 90.03, "gamma": 100.66}, "sites": [["Li", "2i", 0.4546, 0.6353, 0.6775], ["Pa", "1a", 0, 0, 0], ["Pu", "1b", 0, 0, 0.5], ["Cl", "2i", 0.1103, 0.7667, 0.1871], ["Cl", "2i", 0.1197, 0.7562, 0.7026], ["Cl", "2i", 0.3753, 0.2495, 0.0597], ["Cl", "2i", 0.3925, 0.2643, 0.5476]], "relaxed_in": "r²SCAN+U (U = 1 eV on Pu)", "before_relaxation": {"source": "a calculated one from the Alexandria database", "space_group": "P-1", "cell": {"a": 6.651, "b": 6.695, "c": 8.386, "alpha": 102.97, "beta": 91.61, "gamma": 98.95}, "sites": [["Li", "2i", 0.4634, 0.628, 0.6803], ["Pa", "1a", 0, 0, 0], ["Pu", "1b", 0, 0, 0.5], ["Cl", "2i", 0.1214, 0.7766, 0.2042], ["Cl", "2i", 0.1384, 0.7727, 0.719], ["Cl", "2i", 0.3552, 0.2544, 0.0595], ["Cl", "2i", 0.372, 0.2699, 0.5441]]}}, "notes_on_the_results": {"notes": ["Through its 4 Cl, Li shares an edge with 1 Li, and corners with 2 Pa and 3 Pu. Through its 6 Cl, Pa shares edges with 2 Pu, and corners with 4 Li. Through its 6 Cl, Pu shares edges with 2 Pa, and corners with 6 Li.", "The magnetic order is undecided, since the lowest states are too close to rank with confidence.", "Occupations of the f shells' natural orbitals, out of 1 for each spin, with U = 1 eV on Pu: Pu, majority 1.00 × 3, 0.99 × 2, 0.61, 0.04 and minority 0.02 × 3, 0.01 × 3, 0.00. These 5f orbitals are found without spin–orbit coupling, which would mix them, so the real states are combinations of them.", "The electrons with a U may settle in several states, and this is the lowest that a search found in this cell.", "Any gap is under 0.05 eV. Its Fermi level lies about 0.2 eV above a gap of about 0.4 eV, with 1 electron between them for every 12 atoms. r²SCAN puts the filled 5f levels of protactinium too high and the empty ones too low, which can close a gap, and then makes its magnetic order unreliable. Such salts are usually insulators, so the real crystal may well have a gap."]}, "run_times": {"relaxation_and_ground_state": ["The learned potential PET-OMat, first guess at the structure, which DFT may not use (12 atoms): 9 s on 4 vCPUs (Intel Xeon).", "r²SCAN+U single point, 23 runs (spin-polarised): from 50 s (12 atoms, 36 k-points) to 24 min (24 atoms, 168 k-points) on 16 vCPUs, summing to 2.0 h.", "r²SCAN+U single point, 3 runs (spin-polarised): from 15 min (48 atoms, 24 k-points, light settings) to 2.0 h (48 atoms, 84 k-points) on 32 vCPUs (Intel Xeon), summing to 2.6 h.", "r²SCAN+U single point, 2 runs (12 atoms, 18 k-points, spin-polarised, light settings): 70 to 88 s each on 4 vCPUs (Intel Xeon).", "r²SCAN+U search for the lowest filling of the orbitals, 2 runs (12 atoms, spin-polarised, light settings): 50 s (8 k-points) and 3.0 min (12 k-points) on 4 vCPUs (Intel Xeon).", "r²SCAN+U relaxation, 3 runs (spin-polarised): from 3.2 min (12 atoms, 120 k-points, 2 steps) to 17 min (24 atoms, 30 k-points, 7 steps) on 16 vCPUs (Intel Xeon), summing to 27 min.", "r²SCAN+U relaxation (48 atoms, 20 k-points, spin-polarised, 7 steps): 50 min on 32 vCPUs (AMD EPYC).", "r²SCAN+U single point, with its SCF unconverged, 2 runs (spin-polarised): 4.5 min (24 atoms, 168 k-points) and 8.6 min (48 atoms, 24 k-points, light settings) on 16 vCPUs.", "r²SCAN+U single point, with its SCF unconverged (48 atoms, 84 k-points, spin-polarised): 26 min on 32 vCPUs (AMD EPYC).", "r²SCAN+U relaxation, with its SCF unconverged (48 atoms, 20 k-points, spin-polarised): 14 min on 16 vCPUs (Intel Xeon).", "r²SCAN+U single point with band energies, 2 runs (12 atoms, 336 k-points, spin-polarised): 5.9 min (bands at 53 k-points) and 11 min (bands at 360 k-points) on 16 vCPUs (Intel Xeon).", "r²SCAN+U single point with density of states (12 atoms, 60 k-points, 480-point k-mesh for the density of states, spin-polarised): 1.9 min on 16 vCPUs (Intel Xeon).", "r²SCAN+U+SOC single point with density of states (12 atoms, 60 k-points, 480-point k-mesh for the density of states): 12 min on 16 vCPUs (Intel Xeon).", "Together these used 178 vCPU-hours."]}}